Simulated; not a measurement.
{"formula": "Sc2TiZn6", "space_group": "P6/mmm", "property": "magnetic moments under pressure", "method": {"name": "r²SCAN, from cells of slightly less and more volume with the shape and atoms relaxed, at 0 K", "program": "dft", "known_error": "In our tests of r²SCAN on three strongly magnetic metals, the net moment's fall with pressure was within 12% of the measured one in two of them, but three times too small in YFe₂, and in 29 crystals whose d ln m/d ln V was 1 or more, another meta-GGA found no magnetic order in half, and typically differed by a factor of two in the rest."}, "notes": ["The remaining notes are on the crystal's structure and ground state.", "r²SCAN can give a metal moments that are too large, or that the real one lacks, and can choose the wrong order."], "values": {"log_moment_slope_with_log_volume": 2.09, "hydrostatic_bulk_modulus_GPa": 90.5}, "structure": {"cell": {"a": 7.432, "c": 3.072}, "sites": [["Sc", "2c", "1/3", "2/3", 0], ["Ti", "1a", 0, 0, 0], ["Zn", "6k", 0.3297, 0, 0.5]], "relaxed_in": "r²SCAN", "starting_structure": "a calculated one from the Alexandria database"}, "ground_state": {"method": "r²SCAN", "program": "dft", "energy_above_hull_meV_per_atom": 30, "magnetic_order": "ferromagnetic"}, "notes_on_the_results": {"notes": ["With 2% less and more volume (steps of 0.02 in ln V), and the shape and atoms relaxed, in the same magnetic order, the pressure changes by +1.89 and −1.73 GPa, which is a bulk modulus of 90.5 GPa. Each 1% of volume changes a by 0.25% and c by 0.50%.", "The integral of the spin density's size, which is 0.17 μB per atom, changes by −3.90% when squeezed and by +4.45% when stretched, so d ln m/d ln V is 2.09. The net moment changes by −0.038 and +0.047 μB per formula unit."]}, "run_times": {"this_property": ["r²SCAN relaxation in a fixed cell, 5 runs (9 atoms, 784 k-points, spin-polarised): from 14 s (1 step) to 21 s (3 steps) on 16 vCPUs (AMD EPYC), summing to 95 s."]}}